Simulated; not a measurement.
{"formula": "LaCo5Si3", "space_group": "Cmcm", "property": "orbital make-up of the electronic states", "method": {"name": "r²SCAN, with Löwdin's projections of the states", "program": "our DFT code", "known_error": "In our tests on 61 crystals, our DFT code and VASP agreed within 0.05 eV on a centre and 1 point on a share nine times in ten, but another choice of orbitals often changes a share by 10 to 60% of itself, and typically moves a centre by 0.1 eV, or by 0.3 for an early metal's d and 0.7 for a metal's p."}, "notes": ["Our DFT code projects the states on free atoms' orbitals, made orthogonal by Löwdin's method, and our own script averages over energy, so counts and shares are approximate.", "A shell's centre is the mean energy of the middle 80% of its filled states, over all its element's atoms, and its marks are the means around their 10% and 90% points. Its count includes its share of the bonds, so a formally empty shell has one too.", "Energies are from the Fermi level, and states are counted down to −12 eV, or −17 for La 5d and Si 3p. A shell may have gaps between its marks, so its centre is a mean and needn't be a level. Weight in a distant band can pull a mark far out, and the centre too.", "Densities of states are of both spins, and are converged to about 5%, except beside narrow peaks and in dips. Those at the Fermi level are averaged over about 0.1 eV, so beside a steep edge they take in its tail.", "The rest of the states lies in shells that aren't named, such as most elements' outer s, or in no orbital, as between the atoms. Most metals' empty p shells aren't projected on, so their neighbours' counts and shares take in part of that weight.", "The d shell of La is wide enough to take in part of the neighbours' states, so its weight in the filled states and at the Fermi level can be too high.", "The f shell of La is empty in the free atom, so its count is mixed in from other states, and its weight in the filled states and at the Fermi level depends much on the projection.", "The remaining notes are on the crystal's structure and ground state.", "r²SCAN puts the magnetic metals Cr, Fe and Co too low in energy beside many of their compounds, so one that has been made can seem unstable, most of all where that element is among its competing phases.", "r²SCAN can give a metal moments that are too large, or that the real one lacks, and can choose the wrong order."], "caution": "The crystal's structure or ground state is in some doubt; see the notes after the results.", "structure": {"cell": {"a": 3.83, "b": 11.834, "c": 11.156}, "sites": [["La", "4c", 0, 0.1802, 0.25], ["Co", "4a", 0, 0, 0], ["Co", "8f", 0, 0.1882, 0.5603], ["Co", "8f", 0, 0.4562, 0.1469], ["Si", "4c", 0, 0.8974, 0.25], ["Si", "8f", 0, 0.375, 0.5367]], "relaxed_in": "r²SCAN", "starting_structure": "a calculated one from the Alexandria database"}, "values": {"filled_shells": {"La 5d": {"electrons_per_atom": 2.3, "centre_eV": -2.76, "lower_mark_eV": -7.7, "upper_mark_eV": -0.5}, "La 4f": {"electrons_per_atom": 0.2, "centre_eV": -1.88, "lower_mark_eV": -5.2, "upper_mark_eV": -0.3}, "Co 3d": {"electrons_per_atom": 7.9, "centre_eV": -2.32, "lower_mark_eV": -4.4, "upper_mark_eV": -0.8}, "Si 3p": {"electrons_per_atom": 3.1, "centre_eV": -3.81, "lower_mark_eV": -6.5, "upper_mark_eV": -1.3}}, "states_at_the_fermi_level_per_eV_per_atom": 0.4, "mean_states_per_eV_per_atom_in_ranges_from_the_fermi_level": {"−1.5 to 0 eV": 1.04, "−0.3 to 0 eV": 0.39, "0 to 0.3 eV": 0.62, "0 to 1.5 eV": 0.68}, "shares_at_the_fermi_level_percent": {"Co 3d": 68, "Si 3p": 12, "La 5d": 10, "La 4f": 1, "the rest": 8}, "states_at_the_fermi_level_per_eV_per_atom_of_its_element": {"La 5d": 0.36, "La 4f": 0.048, "Co 3d": 0.49, "Si 3p": 0.14}}, "ground_state": {"method": "r²SCAN", "program": "our DFT code", "energy_above_hull_meV_per_atom": 20, "magnetic_order": "antiferromagnetic"}, "notes_on_the_results": {"notes": ["Within 1.5 eV of the Fermi level the density of states, per eV and atom and averaged over about 0.1 eV, is highest (1.55) at −1.30 eV. Within 1.5 eV of the Fermi level it is lowest (0.35) at −0.10 eV.", "The remaining notes are on the crystal's structure and ground state.", "In its magnetic order, a distortion strains the crystal by up to 0.9% and shifts atoms by up to 0.01 Å, which is averaged out in the structure that is given."]}, "run_times": {"this_property": ["Our DFT code, r²SCAN single point with density of states (36 atoms, 120 k-points, 594-point k-mesh for the density of states, spin-polarised): 7.4 min on 16 vCPUs (AMD EPYC)."]}}